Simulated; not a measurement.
{"formula": "Y3CuGa3Ge2", "space_group": "P-62m", "property": "optical response and colour of a metal", "method": {"name": "r²SCAN", "program": "dft", "known_error": "In our tests on 21 metals, its reflectance near 633 nm missed the measured one by 4 percentage points in the median, but by 19 to 28 in copper, TiN and AuAl₂, and in an earlier test by 38 in VN."}, "notes": ["The spectrum is that of independent particles, without local fields or spin–orbit coupling. The free electrons' damping isn't calculated, but taken as 0.1 eV. The transitions between bands are smeared by 0.1 eV, and their lifetimes, which would smooth peaks and dips, are left out.", "A reflectance is a flat surface's at normal incidence, and the colour is that of its mirror reflection in daylight. They and ε are means over polarisations. The film is free-standing and has that mean ε, and the sunlight is AM1.5G. The sphere is far smaller than the wavelength, and a value for a range is a mean over photon energy. The dip is the lowest clear local minimum from 390 to 750 nm, and its place is only rough.", "The lowest plasmon is taken as the first energy at which ε₁ rises through zero with an ε₂ under 2, or under 5 if that zero is sharp. The strongest peak of energy loss can lie far higher. Over 8 eV ε₁ often grazes zero, so the plasmon can be many eV wide, and another zero could have counted. Its energy hasn't been tested against measurement."], "structure": {"cell": {"a": 7.021, "c": 4.131}, "sites": [["Y", "3f", 0.3988, 0, 0], ["Cu", "1a", 0, 0, 0], ["Ga", "3g", 0.7674, 0, 0.5], ["Ge", "2d", "1/3", "2/3", 0.5]], "relaxed_in": "r²SCAN", "starting_structure": "a calculated one from the Alexandria database"}, "values": {"unscreened_plasma_energy_of_free_electrons_eV": 3.63, "least_unscreened_plasma_energy_over_polarisations_eV": 3.53, "polarisation_of_plasmon_and_onset": "none, as they are those of the mean ε", "lowest_plasmon_eV": 14.71, "interband_onset_eV": null, "reflectance_percent": {"450 nm": 58, "550 nm": 51, "633 nm": 53, "650 nm": 53}, "permittivity_at_633_nm": {"ε1": 3.6, "ε2": 22}, "dip_in_reflectance": {"wavelength_nm": 550, "reflectance_percent": 50}, "interband_ε2": {"0.5 eV": 29, "0.75 eV": 21, "1 eV": 36, "1.25 eV": 39, "1.5 eV": 33, "2 eV": 21, "3 eV": 19, "5 eV": 6.9}, "colour_CIELAB": {"L*": 77, "a*": 3, "b*": -5, "C*": 6}, "sunlight_absorbed_by_an_opaque_piece_percent": 43, "daylight_through_a_10_nm_film_percent": 20, "width_of_hyperbolic_range_eV": 0.0, "absorption_of_a_small_sphere_in_water_um2_per_um3": {"400 to 700 nm": 11, "700 to 1350 nm": 4.0}, "mean_interband_ε2_from_800_to_2500_nm": 32}, "ground_state": {"method": "r²SCAN", "program": "dft", "energy_above_hull_meV_per_atom": 59, "magnetic_order": "none"}, "notes_on_the_results": {"notes": ["The free electrons' plasma energy is 3.63 eV (3.7 across c and 3.5 along c). The mean ε₁ first rises through zero at 0.64 eV, but with an ε₂ of 28 that is too damped to count as a plasmon. The lowest zero that is sharp, or has little loss, is the plasmon at 14.71 eV.", "Up to 8 eV, the mean ε₂ of the transitions between bands has local peaks of 41 at 1.2 eV and 27 at 2.6 eV. It is already over 1 at 0.3 eV, the lowest energy that is looked at, so no onset is given. A clear window, in which it stays under 1 just above the plasmon, is looked for only where the plasmon lies under 5 eV.", "The absorption of a small sphere of it in water has no strong, clear peak between 0.5 and 5 eV, but rises to 71 μm² per μm³ by 5 eV. The sphere's plasmon needs ε₁ near −3.5 and a small ε₂.", "From 2.61 eV to 4.02 eV, ε₁ is negative for one polarisation and positive for another, and that is the widest of several such stretches. But to count as hyperbolic it has to be larger in size than ε₂ in both, and no such range is 0.05 eV wide. Within that stretch it comes nearest at 3.30 eV, where ε is −8.0 + 16i across c and 4.7 + 9.1i along c."]}, "run_times": {"this_property": ["r²SCAN single point with independent-particle optics (9 atoms, 396 k-points, 128 bands, k·p interpolation between the k-points): 1.7 min on 4 vCPUs (AMD EPYC)."]}}